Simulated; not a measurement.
{"formula": "CaAgScS3", "space_group": "P2_1/m", "property": "self-trapping of a carrier as a small polaron", "of": {"carrier": "electron"}, "method": {"name": "r²SCAN supercell at one k-point, searched from several distortions in PBEsol, with the carrier's self-interaction avoided by taking its energy from an orbital of the distorted, neutral cell and its forces from a run with a twentieth of it", "program": "VASP 6.6.1, with our DFT code for the permittivities", "known_error": "In 34 cases in oxides and halides, of which only three were free holes, it agreed with measurement on whether a carrier traps itself."}, "notes": ["A starting distortion around a single atom was calculated for Sc and Ca, and for no other element.", "Only a few of the crystal's bonds and sites were distorted, so a trap elsewhere isn't ruled out.", "The remaining notes are on the crystal's structure and ground state.", "r²SCAN puts Cu's and Ag's filled d levels too high, so such a compound's gap is typically 0.6 to 1.1 eV too narrow, and can close."], "structure": {"cell": {"a": 7.275, "b": 3.821, "c": 9.247, "beta": 106.5}, "sites": [["Ag", "2e", 0.112, 0.25, 0.0909], ["Ca", "2e", 0.26, 0.25, 0.7899], ["Sc", "2e", 0.6886, 0.25, 0.6536], ["S", "2e", 0.0659, 0.25, 0.3445], ["S", "2e", 0.567, 0.25, 0.3654], ["S", "2e", 0.6905, 0.25, 0.9583]], "relaxed_in": "r²SCAN", "starting_structure": "a calculated one from the Open Quantum Materials Database"}, "values": {"trapping_energy_eV": 0.0}, "ground_state": {"method": "r²SCAN", "program": "our DFT code", "energy_above_hull_meV_per_atom": 80, "magnetic_order": "none"}, "notes_on_the_results": {"notes": ["The supercell has 48 atoms, and its images lie 10.0 Å apart. In that cell, at one mean-value k-point, away from Γ, VASP relaxed three starting distortions with PBEsol, in which none bound the electron, and then the likeliest of them with r²SCAN. In r²SCAN, at that k-point, the undistorted cell's lowest empty orbital is 69% on Sc, 11% on S, 10% on Ca and 9% on Ag, counting only what lies within spheres about the atoms, which would miss much of it if it is s-like.", "No self-trapped electron was found. From the likeliest starting structure it spread too far to count as localised in both functionals, even when the forces that it exerts on the atoms were artificially increased. So the trapping energy is given as 0. A large polaron, wider than the cell, isn't ruled out."]}, "run_times": {"this_property": ["Our DFT code, r²SCAN single point (12 atoms, 36 k-points): 8 s on 4 vCPUs (AMD EPYC).", "Our DFT code, r²SCAN DFPT Γ-point phonons, permittivity and Born charges with their ground state (12 atoms, 96 k-points, further k-points of its own for the field's response): 1.7 min on 16 vCPUs (AMD EPYC).", "pydefect, finite-size charge corrections: 3 s on 4 vCPUs (AMD EPYC)."]}}